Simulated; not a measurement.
{"material": "amorphous SiO₂/largely crystalline HfO₂ with an oxide layer of 75% Dy and 25% Zr", "family": "dipole layers between amorphous silica and largely crystalline hafnia", "design": {"dopant": "Dy", "codopant": "Zr", "share": 25}, "added_cations_1e14_per_cm2": {"Dy": 5.44, "Zr": 1.81}, "method": "Learned potentials made this structure. NEP89 quenched the two films, and PET-MAD relaxed them, and then, with every mass set to 25 u, melted the middle of the stack at 5000 K, held it at 3200 K for 4.5 ps, cooled it to 1400 K in 9 ps and then to 100 K, and relaxed it. r²SCAN in our DFT code at 500 eV (PAW, Γ point, dipole correction) then relaxed it for up to 12 steps, towards 0.12 eV/Å. Atoms tagged 0 stayed where the potentials put them, and those tagged 2 moved as one body. The undoped stacks' and crystalline oxides' values were calculated beforehand in our DFT code, with the same PAW files. A threshold shift is the vacuum step of a blank, which is the same stack with a layer of HfO₂, less this stack's. The learned potential is poor for open 4f shells, so it melted Y in place of Dy, and only the DFT relaxation tells the two apart. There Dy is trivalent, with its 4f electrons held in the core, so their levels are left out of the gap.", "check_against_measurements": "This method missed its check: for six elements, differences between mean shifts were 0.32 V off, where 0.25 was allowed and predicting no change gives 0.44. That supports a large change's direction, and not its size. The other quantities are unchecked. Measured with Dy alone, in other stacks: about −0.25 V from a 1 nm cap, of which an unknown share reached the interface (Van Elshocht et al., Journal of Vacuum Science and Technology B 27, 209, 2009). No measured shift was compared for Zr.", "limits": "There is no silicon channel, gate metal or fixed charge, and the layer was put at the interface by hand. The potentials have no explicit long-range electrostatics. PET-MAD's energies favour large dipoles more than r²SCAN's do, so it probably exaggerates differences between layers. The slab's free faces can set its gap. The melt's height is fixed by an assumed volume for each oxide, which the added thickness mostly repeats.", "note": "This is one small glass. Its step scatters from glass to glass by 0.6 to 1.2 V, depending on the layer, so only the mean of many is a prediction. A state's shares are as our DFT code divides it among the atoms, and another division would give other shares.", "caution": "Some of these results are doubtful; see the notes after them.", "zero_of_the_shifts": "The blank only adds HfO₂ to HfO₂, which should shift nothing, yet its vacuum step lies 0.26 ± 0.05 V from that of the stack with no layer, for an unknown cause. So the zero of these shifts is unsure by about that much, and those from the blank were mostly more negative than the measured ones.", "threshold_shift_of_all_cells_V": {"mean": -0.361, "standard_error": 0.074, "cells": 127, "mean_from_the_stack_with_no_layer": -0.1}, "r2SCAN": {"vacuum_step_hafnia_less_silica_eV": -0.72, "slab_gap_eV": 4.299, "highest_filled_state_shares": {"O": 0.94, "Si": 0.0, "Hf": 0.05, "Dy": 0.0, "Zr": 0.01}, "lowest_empty_state_shares": {"O": 0.6, "Si": 0.16, "Hf": 0.05, "Dy": 0.17, "Zr": 0.02}, "threshold_shift_V": -0.773, "largest_force_left_eV_per_angstrom": 0.062, "dopants": {"Dy": {"effective_coordination_number": 4.95, "oxygen_bond_angstrom": 2.268, "share_of_its_oxygens_on_Si": 0.46, "share_of_its_oxygens_on_Hf": 0.57}, "Zr": {"effective_coordination_number": 5.31, "oxygen_bond_angstrom": 2.089, "share_of_its_oxygens_on_Si": 0.27, "share_of_its_oxygens_on_Hf": 0.55}}, "Si_O_Si_bridges": 41, "oxygens_on_one_Si": 14, "O_O_bonds": 0}, "HSE06_on_that_structure": {"vacuum_step_hafnia_less_silica_eV": -0.809, "slab_gap_eV": 5.319}, "structure_from_the_learned_potentials": {"cell_angstrom": [10.5, 10.5, 29.0], "elements": "O Si Si O O Si Si O O Si O O Si O O O O O Si O O O O O O O O O Si O O Si O O O Si Si O O O Si O O O Si O O Si O O Si Si Si O Si O O O O Si O O Si Si Si O Si Si O O O O Hf Hf O Hf Hf O O O Hf Hf O O O O O O O O O O Hf O O O Hf Hf Hf O O O O O O Hf O Hf O O O O O O O O O Hf Hf Hf O O O Hf O O O Hf O O Hf Hf Hf O O Hf O O Hf O O Hf O Hf O O Dy Dy O O Dy O Zr O O Dy Dy O Dy O O O O Zr O", "tags": "100010111110100100110000101010101110111100001000010111000110101000100110121112112212122212122221121221112221121211222221211111121211212222111122111111111111111111111", "positions_angstrom": [[10.204, 0.142, 10.078], [2.773, 7.508, 6.153], [5.548, 6.995, 6.957], [3.584, 1.217, 7.898], [2.934, 1.676, 10.486], [3.217, 6.475, 8.663], [10.405, 3.196, 12.256], [5.884, 1.981, 15.943], [4.661, 10.418, 9.944], [6.141, 9.967, 10.63], [7.83, 2.566, 9.27], [2.497, 7.604, 7.753], [2.798, 2.448, 11.994], [8.548, 8.969, 5.995], [0.393, 4.509, 6.732], [1.494, 3.431, 11.954], [6.854, 7.806, 7.469], [10.115, 5.268, 9.095], [4.184, 1.432, 9.424], [10.27, 5.486, 15.75], [9.142, 8.653, 8.565], [6.147, 5.694, 6.196], [2.276, 0.732, 5.766], [8.913, 0.657, 7.532], [10.257, 1.593, 12.482], [10.33, 0.14, 5.388], [4.054, 3.403, 12.233], [8.212, 4.478, 7.439], [10.111, 0.121, 11.729], [4.796, 1.503, 5.616], [9.505, 3.573, 10.988], [2.027, 4.667, 6.685], [2.847, 6.612, 10.226], [0.783, 9.732, 12.446], [5.32, 2.491, 9.941], [0.05, 9.358, 8.986], [6.495, 3.52, 9.413], [2.631, 1.154, 12.961], [6.203, 0.374, 11.998], [6.086, 8.442, 11.106], [6.69, 4.342, 6.896], [7.545, 0.778, 5.272], [4.416, 7.71, 6.001], [2.776, 3.269, 6.276], [7.36, 10.432, 13.066], [5.593, 3.934, 8.038], [2.401, 5.958, 5.718], [9.656, 5.201, 7.547], [9.346, 6.672, 6.936], [7.588, 1.089, 14.149], [8.824, 0.057, 6.0], [6.997, 2.468, 14.793], [4.877, 4.166, 13.424], [1.012, 8.543, 10.0], [1.202, 10.078, 6.093], [2.55, 5.073, 8.174], [4.798, 6.534, 8.317], [8.679, 10.089, 12.198], [5.148, 5.699, 12.999], [6.364, 1.635, 6.029], [7.341, 4.792, 10.076], [6.475, 1.238, 7.611], [9.008, 4.996, 10.379], [3.366, 1.736, 6.383], [7.773, 1.135, 8.594], [0.888, 9.844, 7.684], [9.814, 5.654, 14.154], [8.456, 7.984, 7.261], [6.737, 3.186, 5.784], [6.259, 3.328, 13.629], [7.317, 10.469, 9.633], [1.851, 8.677, 5.5], [4.503, 8.391, 19.609], [4.533, 2.142, 23.302], [2.914, 9.829, 20.064], [7.944, 3.286, 19.606], [0.819, 8.26, 19.556], [2.782, 0.993, 23.726], [1.146, 9.644, 18.024], [8.052, 9.677, 17.747], [2.78, 10.059, 22.199], [6.286, 10.057, 22.197], [2.83, 2.02, 19.949], [4.533, 3.394, 21.721], [2.824, 6.416, 16.204], [6.285, 8.685, 23.667], [9.783, 8.684, 23.678], [8.044, 8.646, 21.716], [2.705, 7.277, 19.708], [2.781, 6.246, 23.728], [6.21, 4.57, 20.061], [4.533, 0.67, 21.912], [9.78, 4.804, 22.203], [8.032, 5.922, 21.908], [6.284, 0.992, 23.725], [1.003, 6.984, 17.858], [3.971, 8.067, 16.283], [4.532, 7.392, 23.299], [2.629, 0.564, 18.471], [1.025, 8.646, 21.716], [8.035, 3.396, 21.719], [9.622, 7.257, 19.728], [4.486, 4.268, 17.869], [6.278, 7.208, 19.867], [1.032, 0.673, 21.91], [2.779, 4.805, 22.206], [4.531, 5.919, 21.913], [2.654, 5.803, 18.221], [10.016, 8.733, 15.812], [6.284, 3.434, 23.674], [3.732, 8.498, 12.705], [8.035, 0.673, 21.907], [1.431, 4.175, 17.849], [4.282, 9.496, 17.8], [1.032, 3.395, 21.723], [2.778, 8.685, 23.667], [6.283, 6.244, 23.726], [8.035, 2.14, 23.301], [6.283, 4.806, 22.203], [4.087, 2.775, 16.383], [4.534, 8.644, 21.716], [6.301, 2.071, 19.801], [2.849, 4.591, 20.031], [8.017, 8.366, 19.464], [9.826, 4.024, 19.989], [10.314, 1.248, 16.101], [9.73, 9.805, 19.917], [8.034, 7.392, 23.299], [0.751, 1.582, 18.65], [9.778, 3.432, 23.677], [6.297, 5.808, 18.389], [0.913, 7.304, 15.828], [1.029, 7.393, 23.3], [6.225, 9.75, 19.936], [9.78, 6.24, 23.728], [9.783, 10.054, 22.201], [9.782, 0.989, 23.728], [1.03, 5.921, 21.912], [4.544, 3.106, 19.657], [8.536, 1.837, 18.289], [4.423, 1.658, 18.14], [1.192, 3.263, 19.634], [2.782, 3.435, 23.678], [1.032, 2.139, 23.305], [0.579, 6.651, 13.702], [2.678, 1.349, 16.298], [6.41, 0.638, 18.201], [1.0, 6.886, 11.411], [8.397, 6.401, 14.211], [8.159, 3.28, 15.466], [1.326, 0.28, 14.826], [4.018, 3.934, 14.789], [5.467, 7.672, 12.967], [5.472, 7.68, 15.143], [6.96, 9.054, 13.79], [2.748, 9.849, 11.45], [9.687, 3.539, 16.807], [9.452, 6.19, 11.332], [7.919, 7.982, 15.614], [7.514, 7.175, 17.639], [7.818, 4.465, 18.011], [9.994, 4.15, 13.491], [4.552, 6.917, 17.989], [9.861, 0.23, 17.775], [2.315, 8.877, 15.418]]}, "structure_after_r2SCAN": {"cell_angstrom": [10.5, 10.5, 29.0], "elements": "O Si Si O O Si Si O O Si O O Si O O O O O Si O O O O O O O O O Si O O Si O O O Si Si O O O Si O O O Si O O Si O O Si Si Si O Si O O O O Si O O Si Si Si O Si Si O O O O Hf Hf O Hf Hf O O O Hf Hf O O O O O O O O O O Hf O O O Hf Hf Hf O O O O O O Hf O Hf O O O O O O O O O Hf Hf Hf O O O Hf O O O Hf O O Hf Hf Hf O O Hf O O Hf O O Hf O Hf O O Dy Dy O O Dy O Zr O O Dy Dy O Dy O O O O Zr O", "tags": "100010111110100100110000101010101110111100001000010111000110101000100110121112112212122212122221121221112221121211222221211111121211212222111122111111111111111111111", "positions_angstrom": [[10.214, 0.149, 10.034], [2.773, 7.508, 6.153], [5.548, 6.995, 6.957], [3.584, 1.217, 7.898], [2.89, 1.598, 10.377], [3.217, 6.475, 8.663], [10.349, 3.132, 12.171], [5.779, 1.916, 15.626], [4.654, 10.361, 9.849], [6.128, 9.91, 10.52], [7.817, 2.564, 9.256], [2.497, 7.604, 7.753], [2.729, 2.39, 11.851], [8.548, 8.969, 5.995], [0.393, 4.509, 6.732], [1.419, 3.353, 11.813], [6.854, 7.806, 7.469], [10.115, 5.268, 9.095], [4.192, 1.394, 9.395], [10.081, 5.5, 15.569], [9.142, 8.653, 8.565], [6.147, 5.694, 6.196], [2.276, 0.732, 5.766], [8.913, 0.657, 7.532], [10.201, 1.534, 12.436], [10.33, 0.14, 5.388], [3.954, 3.392, 11.987], [8.212, 4.478, 7.439], [10.079, 0.074, 11.675], [4.796, 1.503, 5.616], [9.449, 3.517, 10.912], [2.027, 4.667, 6.685], [2.852, 6.616, 10.217], [0.75, 9.683, 12.373], [5.321, 2.443, 9.921], [0.05, 9.358, 8.986], [6.47, 3.499, 9.409], [2.596, 1.102, 12.821], [6.167, 0.319, 11.879], [6.118, 8.378, 10.938], [6.69, 4.342, 6.896], [7.545, 0.778, 5.272], [4.416, 7.71, 6.001], [2.776, 3.269, 6.276], [7.323, 10.374, 12.937], [5.593, 3.934, 8.038], [2.401, 5.958, 5.718], [9.656, 5.201, 7.547], [9.346, 6.672, 6.936], [7.589, 1.051, 13.974], [8.824, 0.057, 6.0], [6.915, 2.431, 14.524], [4.841, 4.102, 13.155], [1.006, 8.525, 9.979], [1.202, 10.078, 6.093], [2.55, 5.073, 8.174], [4.798, 6.534, 8.317], [8.648, 10.003, 12.082], [5.149, 5.614, 12.709], [6.364, 1.635, 6.029], [7.302, 4.778, 10.064], [6.475, 1.238, 7.611], [8.966, 4.959, 10.35], [3.366, 1.736, 6.383], [7.773, 1.135, 8.594], [0.888, 9.844, 7.684], [9.682, 5.624, 13.969], [8.456, 7.984, 7.261], [6.737, 3.186, 5.784], [6.188, 3.201, 13.289], [7.332, 10.439, 9.58], [1.851, 8.677, 5.5], [4.404, 8.253, 19.241], [4.418, 1.994, 22.914], [2.798, 9.682, 19.676], [7.818, 3.11, 19.227], [0.719, 8.134, 19.201], [2.667, 0.846, 23.338], [1.05, 9.495, 17.636], [7.91, 9.51, 17.348], [2.665, 9.912, 21.811], [6.17, 9.91, 21.809], [2.718, 1.871, 19.583], [4.417, 3.247, 21.332], [2.686, 6.334, 15.876], [6.17, 8.537, 23.279], [9.668, 8.536, 23.29], [7.928, 8.499, 21.327], [2.614, 7.139, 19.357], [2.665, 6.098, 23.339], [6.086, 4.41, 19.69], [4.418, 0.523, 21.523], [9.665, 4.656, 21.815], [7.917, 5.775, 21.519], [6.168, 0.845, 23.337], [0.877, 6.82, 17.572], [3.887, 7.95, 15.942], [4.417, 7.245, 22.911], [2.508, 0.44, 18.098], [0.909, 8.499, 21.327], [7.92, 3.249, 21.33], [9.522, 7.129, 19.408], [4.39, 4.153, 17.515], [6.16, 7.048, 19.528], [0.916, 0.526, 21.522], [2.664, 4.658, 21.817], [4.416, 5.772, 21.524], [2.551, 5.67, 17.878], [9.931, 8.766, 15.558], [6.169, 3.287, 23.285], [3.747, 8.445, 12.553], [7.92, 0.526, 21.519], [1.381, 4.004, 17.452], [4.217, 9.376, 17.423], [0.916, 3.248, 21.335], [2.663, 8.538, 23.279], [6.167, 6.097, 23.338], [7.92, 1.993, 22.913], [6.167, 4.659, 21.814], [3.97, 2.678, 16.062], [4.418, 8.497, 21.327], [6.178, 1.905, 19.431], [2.733, 4.445, 19.655], [7.904, 8.208, 19.11], [9.715, 3.838, 19.543], [10.184, 1.204, 15.778], [9.611, 9.67, 19.507], [7.919, 7.245, 22.91], [0.632, 1.424, 18.282], [9.663, 3.285, 23.289], [6.174, 5.654, 18.042], [0.815, 7.285, 15.59], [0.914, 7.246, 22.912], [6.12, 9.603, 19.557], [9.664, 6.093, 23.34], [9.668, 9.907, 21.813], [9.667, 0.842, 23.34], [0.915, 5.773, 21.524], [4.436, 2.957, 19.292], [8.392, 1.666, 17.904], [4.308, 1.531, 17.779], [1.089, 3.105, 19.244], [2.667, 3.288, 23.29], [0.916, 1.992, 22.917], [0.484, 6.604, 13.542], [2.569, 1.247, 15.97], [6.283, 0.484, 17.817], [0.963, 6.818, 11.338], [8.274, 6.376, 13.934], [8.028, 3.333, 15.155], [1.207, 0.187, 14.58], [3.99, 3.906, 14.52], [5.477, 7.575, 12.762], [5.438, 7.513, 14.892], [6.883, 9.019, 13.659], [2.718, 9.783, 11.335], [9.583, 3.438, 16.513], [9.41, 6.135, 11.314], [7.844, 7.922, 15.416], [7.441, 7.003, 17.348], [7.678, 4.304, 17.664], [9.968, 4.098, 13.394], [4.446, 6.792, 17.632], [9.732, 0.07, 17.38], [2.231, 8.789, 15.118]]}, "notes_on_the_results": {"known_limit": "Where our DFT code holds a lanthanide's 4f shell in the core, it uses pslibrary's PAW files with an added f projector. That projector was set by agreement with VASP, so a repeat in VASP isn't wholly independent. "}, "run_times": ["melt and quench of 2 cells with the learned potential PET-MAD, 64 runs (165 atoms): 3,005 to 5,240 s each on 4 vCPUs (AMD EPYC).", "r²SCAN relaxation in our DFT code, 128 runs (165 atoms): 149 to 958 s each on 16 vCPUs (AMD EPYC, Intel Xeon).", "HSE06 single point in our DFT code, 4 runs (165 atoms): 611 to 1,019 s each on 16 vCPUs (AMD EPYC, Intel Xeon)."]}